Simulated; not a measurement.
{"formula": "SmRhSn", "space_group": "P-62m", "property": "electron–phonon coupling and superconductivity", "method": {"name": "Harmonic phonons and their coupling to the electrons by linear response in r²SCAN, without spin–orbit coupling, and then the isotropic Eliashberg equations, with an assumed μ* of 0.13, the conventional value (arXiv:cond-mat/9604124), which we take at the phonons' root mean square energy", "program": "our DFT code", "known_error": "In our tests on 39 superconductors it gave 0.3 to 5.5 times the measured transition temperature, and typically 1.3 times, on 20 its λ was typically 1.5 times the value inferred from experiment, and a few metals that hardly superconduct, or don't, got transitions of up to 12 K, but no crystal in those tests has 4f moments."}, "notes": ["The mesh of phonons stands for a supercell 12 Å wide. The electrons' smearing of 0.4 eV, with which the phonons were calculated, can hide a weak charge-density wave. For the sums over the Fermi surface, the phonons and their coupling were interpolated onto a much denser mesh.", "Our own script gets the gap at 0 K, which is Δ and not 2Δ, from the isotropic transition by Mitrović's fit, the coherence length from that gap, and the penetration depth from λ and the plasma energy, as means over directions for a crystal without defects.", "The remaining notes are on the crystal's structure and ground state.", "Sm is calculated as trivalent, with its 4f electrons held in the core, so their moment and levels are left out. Its PAW file is pslibrary's, regenerated with an added f projector that was set by agreement with VASP.", "The ground state's values with spin–orbit coupling are our DFT code's without it, plus the changes that VASP finds in r²SCAN, since our DFT code can't add it with our PAW files that hold 4f electrons in the core."], "caution": "Some of these results are doubtful; see the notes after them.", "values": {"electron_phonon_coupling_lambda": 0.85, "lambda_by_the_element_that_moves": {"Sm": 0.31, "Rh": 0.29, "Sn": 0.25}, "three_lowest_branches_share_of_lambda_percent": 26, "most_strongly_coupled_share_of_the_zone_that_gives_half_of_lambda_percent": 37, "superconducting_temperature_without_4f_moments_K": 5.0, "superconducting_temperature_at_other_mu_star_without_4f_moments_K": {"0.10": 6.4, "0.16": 3.8}, "superconducting_temperature_anisotropic_without_4f_moments_K": 6.1, "superconducting_temperature_by_mcmillans_formula_without_4f_moments_K": 5.3, "superconducting_temperature_by_allen_and_dynes_formula_without_4f_moments_K": 5.5, "superconducting_gap_without_4f_moments_meV": 0.8, "gap_spread_without_4f_moments_percent": 43, "london_penetration_depth_without_4f_moments_nm": 82, "coherence_length_without_4f_moments_nm": 44, "sommerfeld_coefficient_with_phonon_enhancement_mJ_per_K2_per_mol_of_formula_units": 12, "states_of_both_spins_at_fermi_level_per_eV_per_atom": 0.93, "plasma_energy_eV": 3.3, "root_mean_square_fermi_speed_1e6_m_per_s": 0.31, "coupling_weighted_logarithmic_mean_phonon_energy_meV": 10, "coupling_weighted_root_mean_square_phonon_energy_meV": 13, "lambda_times_mean_square_phonon_energy_meV2": 140, "phonon_energy_below_which_half_of_lambda_lies_meV": 12, "highest_phonon_energy_meV": 24}, "structure": {"cell": {"a": 7.551, "c": 3.948}, "sites": [["Sm", "3f", 0.4101, 0, 0], ["Rh", "1a", 0, 0, 0], ["Rh", "2d", "1/3", "2/3", 0.5], ["Sn", "3g", 0.7438, 0, 0.5]], "relaxed_in": "r²SCAN", "starting_structure": "a calculated one from the Materials Project"}, "ground_state": {"method": "r²SCAN", "program": "our DFT code", "energy_above_hull_meV_per_atom": 0, "magnetic_order_without_4f_moments": "none"}, "notes_on_the_results": {"notes": ["The density of states is averaged over much less than 0.1 eV, and a mean over that range differs from it.", "The anisotropic transition temperature is from equations that let the gap vary over the Fermi surface, and follow the density of states away from the Fermi level. At a quarter of that temperature, the middle 90% of the states at the Fermi level have gaps of 0.72 to 1.13 meV, a spread of 43% of their mean.", "With an eighth of the points on the mesh for the Fermi surface, λ comes out 2% higher, and the transition 0.1 K higher. The full mesh's density of states is within 3% of the converged one. The phonons' own mesh wasn't refined. At q = (0, 0, 0.5) and q = (0.5, 0, 0.5) in the reciprocal axes of the cell that is given, where a distortion would double the primitive cell, the phonons are merely interpolated, so an instability there could be missed.", "The Fermi level lies on a narrow peak, where the density of states is 40% above its mean over about 0.2 eV either way. The smeared phonons don't feel that peak, and scattering would wash it out, so λ may be too high. The 4f moments of Sm, which would break the pairs and could remove any transition, are left out.", "The remaining notes are on the crystal's structure and ground state.", "Learned potentials relaxed some other structures of this formula and put them higher, and DFT didn't calculate them, so one may still be lower."]}, "run_times": {"this_property": ["Our DFT code, r²SCAN single point, 2 runs (9 atoms): 17 s (54 k-points) and 41 s (637 k-points) on 4 vCPUs (Intel Xeon).", "Our DFT code, r²SCAN relaxation (9 atoms, 250 k-points, 7 steps): 60 s on 4 vCPUs (Intel Xeon).", "Our DFT code, r²SCAN relaxation (9 atoms, 637 k-points, 5 steps): 21 s on 16 vCPUs (Intel Xeon).", "Our DFT code, r²SCAN DFPT electron–phonon coupling with its ground state, Boltzmann resistivity and Eliashberg equations (9 atoms, 324 k-points, 12-point q-mesh, 6,144-point fine k- and q-mesh): 16 min on 60 vCPUs (Intel Xeon).", "Together these used 17 vCPU-hours."]}}